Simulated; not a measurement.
{"formula": "NaLi2SbCl6", "space_group": "R3", "property": "electric field gradients and quadrupole couplings", "method": {"name": "r²SCAN", "program": "dft", "known_error": "In our tests on 74 crystals, 83 quadrupole couplings of various elements lay typically 10% from the measured ones, and within 25% four times in five, though small ones can be far off."}, "notes": ["The gradients are for atoms at rest. Vzz is the tensor's principal value of largest size. A coupling is the size of eQVzz/h, for the isotope's tabulated quadrupole moment Q (Stone, IAEA, INDC(NDS)-0833, 2021). A site's number counts its element's sites in the structure's order.", "Spin–orbit coupling is left out, which can move the gradients at and beside Sb. In our tests it moved some heavy elements' by next to nothing, and Bi's in Bi₂Se₃ by over half.", "The remaining notes are on the crystal's structure and ground state.", "The gap of a halide in r²SCAN is typically 25 to 35% too narrow, by our tests.", "With spin–orbit coupling a gap in r²SCAN is usually too narrow, so it needn't be nearer the real one than the gap without."], "structure": {"cell": {"a": 6.696, "c": 18.009}, "sites": [["Na", "3a", 0, 0, 0], ["Li", "3a", 0, 0, 0.1901], ["Li", "3a", 0, 0, 0.7173], ["Sb", "3a", 0, 0, 0.5125], ["Cl", "9b", 0.0383, 0.3445, 0.7736], ["Cl", "9b", 0.0545, 0.7051, 0.2689]], "relaxed_in": "r²SCAN", "starting_structure": "a calculated one from the Alexandria database"}, "values": {"sites": {"Na": {"Vzz_1e21_V_per_m2": 0.082, "asymmetry": 0.0, "isotope": "23Na", "quadrupole_coupling_size_MHz": 0.207, "highest_NQR_line_MHz": 0.103}, "Li1": {"Vzz_1e21_V_per_m2": 0.011, "asymmetry": 0.0, "isotope": "7Li", "quadrupole_coupling_size_MHz": 0.011, "highest_NQR_line_MHz": 0.006}, "Li2": {"Vzz_1e21_V_per_m2": 0.058, "asymmetry": 0.0, "isotope": "7Li", "quadrupole_coupling_size_MHz": 0.057, "highest_NQR_line_MHz": 0.028}, "Sb": {"Vzz_1e21_V_per_m2": -4.41, "asymmetry": 0.0, "isotope": "121Sb", "quadrupole_coupling_size_MHz": 58.0, "highest_NQR_line_MHz": 17.4}, "Cl1": {"Vzz_1e21_V_per_m2": 7.34, "asymmetry": 0.57, "Vzz_axis": "at 57° to its shortest bond (to Li)", "isotope": "35Cl", "quadrupole_coupling_size_MHz": 14.5, "highest_NQR_line_MHz": 7.63}, "Cl2": {"Vzz_1e21_V_per_m2": 12.4, "asymmetry": 0.26, "Vzz_axis": "towards a neighbouring Sb", "isotope": "35Cl", "quadrupole_coupling_size_MHz": 24.5, "highest_NQR_line_MHz": 12.4}}}, "ground_state": {"method": "r²SCAN", "program": "dft", "energy_above_hull_meV_per_atom": 28, "magnetic_order": "none"}, "notes_on_the_results": {"notes": ["By Löwdin's projections, Cl1's p orbital along the axis of Vzz holds 1.77 electrons, and the two across it 1.94 each on average; Cl2's p orbital along the axis of Vzz holds 1.67 electrons, and the two across it 1.93 each on average. These counts move charge from anions to cations, so they compare only between sites with like neighbours, and to about 0.03 electron. In our tests such counts followed large changes of a gradient, but not always those of about 10%."]}, "run_times": {"this_property": ["r²SCAN single point with electric field gradients (10 atoms, 196 k-points): 9 s on 4 vCPUs (Intel Xeon).", "r²SCAN single point (10 atoms, 196 k-points): 12 s on 4 vCPUs (Intel Xeon).", "Together these used 84 vCPU-seconds."]}}